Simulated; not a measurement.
{"formula": "RbRhS2", "space_group": "R-3m", "property": "refractive index and optical absorption", "method": {"name": "r²SCAN by independent particles, moved to HSE06's gap, without excitons, local fields, phonons or spin–orbit coupling", "program": "dft", "known_error": "In our tests on 54 crystals with direct gaps over 1.2 eV, it missed the refractive index measured below the gap by 3% on average, while Abbe numbers were about a quarter too high, and absorption near the edge was often only half the measured."}, "notes": ["The onsets share the error of HSE06's gap. In our tests on 13 compounds of Ru, Rh or Os without moments, to which it gave under 2.3 eV, HSE06's gap was always wider than the measured one, by 0.35 eV on average.", "Coordinates of k are in the reciprocal axes of the conventional cell.", "The remaining notes are on the crystal's structure and ground state.", "The gap in r²SCAN is typically 20 to 30% too narrow, by our tests."], "values": {"refractive_index_at_long_wavelengths": 2.82, "electronic_permittivity": 7.96, "refractive_index_at_589_nm": 3.24, "refractive_index_at_589_nm_by_polarisation": {"across c": 3.48, "along c": 2.68}, "birefringence_at_long_wavelengths": 0.557, "birefringence_at_589_nm": 0.8, "abbe_number": null, "onset_of_direct_absorption_at_1_per_μm_eV": 2.4, "onset_above_band_gap_eV": 0.22, "onset_of_direct_absorption_at_10_per_μm_eV": 2.72, "direct_absorption_at_589_nm_per_μm": 0, "efficiency_of_an_ideal_solar_cell_0.5_μm_thick_by_direct_absorption_percent": 12.8}, "structure": {"cell": {"a": 3.706, "c": 21.262}, "sites": [["Rb", "3a", 0, 0, 0], ["Rh", "3b", 0, 0, 0.5], ["S", "6c", 0, 0, 0.22]], "relaxed_in": "r²SCAN", "starting_structure": "a calculated one, made by putting other elements into a structure from the Materials Project or the Crystallography Open Database and relaxing it with the learned potential PET-OMat"}, "ground_state": {"method": "r²SCAN", "program": "dft", "energy_above_hull_meV_per_atom": 0, "magnetic_order": "none"}, "notes_on_the_results": {"notes": ["Every transition is moved up by 0.89 eV, which makes the least direct gap 2.38 eV, as in HSE06. The band gap in HSE06 is 2.18 eV, and without phonons nothing is absorbed between the two.", "The transition across r²SCAN's least direct gap, at a point near k = (0.23, 0, 0.83), is weak: its Kane energy 2|p|²/m is 0.26 eV, as a mean over polarisations (0.06 across c and 0.65 along c). The first transition at that point whose mean Kane energy is 1 eV or more lies 0.54 eV higher.", "The polarisations' onsets lie close together: their spread, from where one reaches 1 per μm to where all do, is 0.07 eV.", "Up to 9 eV, the mean ε₂, smoothed by 0.1 eV, has peaks of 13 at 3.5 eV, 6.7 at 5.1 eV, 7.2 at 6.1 eV and 5.5 at 7.9 eV.", "The mean index rises by 0.6240 from 656 to 486 nm, for an Abbe number of 3.6, which doesn't count, since the crystal absorbs at or near those wavelengths.", "Sunlight (AM1.5G) offers 11.0 mA/cm² above the band gap of 2.18 eV, of which a film 500 nm thick on a mirror, with no reflection at its front, absorbs 7.5 by direct transitions. With only the radiative loss of a perfect absorber with that gap, a film's efficiency would be 12.8%."]}, "run_times": {"this_property": ["HSE06 single point with band energies (4 atoms, 256 k-points, bands at 4 k-points): 20 s on 16 vCPUs (Intel Xeon).", "r²SCAN single point with independent-particle optics (4 atoms, 242 k-points, 121-point k-mesh for the optics, 41 bands, k·p interpolation between the k-points): 10 s on 4 vCPUs (AMD EPYC).", "r²SCAN single point with independent-particle optics (4 atoms, 242 k-points, 1 k-point for the optics, 12 empty bands): 4 s on 4 vCPUs (AMD EPYC).", "Together these used 6.3 vCPU-minutes."]}}